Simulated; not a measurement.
{"formula": "CeZn3", "space_group": "Pnma", "property": "dilute substitutional solute", "of": {"solute": "Fe"}, "method": {"name": "r²SCAN supercell, relaxed in a fixed cell and corrected for its strain", "program": "dft", "known_error": "In pure non-magnetic metals, plain r²SCAN missed 22 measured heats of solution by 0.13 eV on average and up to 0.5, 32 changes of volume by 0.6 Å³ and up to 3.8, with transition metals' the worst, and 18 bindings with a vacancy by 0.07 eV and up to 0.2, and all three heats at saturation were 0.3 to 0.7 eV too high; no compound was checked; no magnet was checked in this functional."}, "notes": ["One atom of Fe took the place of one of Zn or Ce in an antiferromagnetic supercell of 64 atoms that repeats every 11.2 Å, and the atoms were relaxed in the fixed cell. Each of four unlike sites was calculated.", "An element's sites are numbered in the order in which the structure lists them.", "The remaining notes are on the crystal's structure and ground state.", "r²SCAN leaves the 4f electron of trivalent Ce at the Fermi level, which can make an insulator a metal. A partly filled 4f shell has several states in r²SCAN, and a calculation can end in one that is up to 0.1 eV per atom above the lowest.", "r²SCAN can give a metal moments that are too large, or that the real one lacks, and can choose the wrong order."], "structure": {"cell": {"a": 6.559, "b": 4.57, "c": 10.289}, "sites": [["Ce", "4c", 0.2417, 0.25, 0.1516], ["Zn", "4c", 0.0704, 0.25, 0.8627], ["Zn", "4c", 0.2592, 0.25, 0.4531], ["Zn", "4c", 0.4498, 0.25, 0.8773]], "relaxed_in": "r²SCAN", "starting_structure": "a calculated one from the Materials Project"}, "values": {"replaces": "Zn", "site": ["Zn", "4c", 0.2592, 0.25, 0.4531], "heat_of_solution_from_its_element_eV": 0.82, "chemical_potential_of_the_replaced_atom_for_that_heat_from_its_element_eV": -0.3, "heat_of_solution_at_saturation_eV": 0.82, "change_of_volume_Å3_per_solute_atom": -2.7, "solute_moment_μB": 2.9}, "ground_state": {"method": "r²SCAN", "program": "dft", "energy_above_hull_meV_per_atom": 6, "magnetic_order": "antiferromagnetic"}, "notes_on_the_results": {"notes": ["Its heat of solution on Zn2 is 0.82 eV, counted from ferromagnetic bcc Fe (space group Im-3m). That is for the growth of the host that favours the solute most, with a chemical potential, counted from the element at 0 K, of −0.30 eV for Zn, in equilibrium with solid CeZn₂ from the Materials Project and solid CeZn₄ (structure by analogy). The heat would be 0.87 eV on Zn3, 0.89 eV on Zn1 and 2.14 eV on Ce, in the growth that favours each. None of the compounds of Fe that were calculated would form first in that growth, so the heat at saturation is the same. The higher the heat at saturation, the less dissolves. r²SCAN puts the magnetic metal Fe too low in energy beside many of its compounds, so a heat that is counted from it may be some tenths of an eV too high, above all where the solute loses its moment.", "With the Fe on Zn2, relaxing moves the nearest atoms: 6 Zn by 0.01 Å inwards on average; 3 Ce by 0.04 to 0.15 Å inwards. The Fe ends 0.02 Å off the site, and as nearest neighbours has 6 Zn at 2.70 to 2.81 Å and 3 Ce at 2.93 to 3.04 Å. By the cell's stress and the host's bulk modulus, each atom of Fe would shrink the crystal by 2.7 Å³, or 14% of a mean atom's volume. The Fe has a moment of 2.93 μB. A real solute's may fluctuate or be screened, which this calculation can't show, and its size and heat depend on it. The cell has a net moment of 2.38 μB, along the solute's.", "On Zn3 the Fe would change the volume by −2.1 Å³, has a moment of 2.93 μB, and has 5 Zn at 2.51 to 2.73 Å. On Zn1 it would change the volume by −3.0 Å³, has a moment of 2.94 μB, and has 5 Zn at 2.50 to 2.70 Å. On Ce it would change the volume by −15.7 Å³, has a moment of 3.11 μB, and has 15 Zn at 2.65 to 3.95 Å and 1 Ce at 3.68 Å.", "No site between the atoms was calculated. Each cell was relaxed again after the Fe had been pushed 0.3 Å off its place, so that no symmetry could hold it. That gained no more than 0.02 eV. A lower form may still have been missed. Zero-point motion and the entropy of vibrations are left out."]}, "run_times": {"this_property": ["Choice of a supercell: 3 s on 16 vCPUs (AMD EPYC).", "r²SCAN single point, 13 runs (spin-polarised): from 88 s (32 atoms, 250 k-points) to 9.4 min (64 atoms, 16 k-points) on 16 vCPUs, summing to 68 min.", "r²SCAN single point, 9 runs (64 atoms, 5×5×5 k-mesh, spin-polarised): 17 to 49 min each on 32 vCPUs, summing to 4.6 h.", "r²SCAN relaxation in a fixed cell, 13 runs (64 atoms, 16 k-points, spin-polarised): from 4.3 min (4 steps) to 31 min (10 steps) on 16 vCPUs, summing to 3.0 h.", "Together these used 212 vCPU-hours.", "Its runs, timed or not, include those on the perfect crystal, but not any shared ones behind its elements' energies and its competing phases."]}}